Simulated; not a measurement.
{"formula": "RbNaZn2F6", "space_group": "P4/mmm", "property": "spin–orbit splittings at the band edges", "method": {"name": "r²SCAN with spin–orbit coupling", "program": "dft", "known_error": "In our tests on 11 semiconductors with no atom heavier than tellurium, r²SCAN's split-off energies were typically 5% under the measured ones (in Carrier and Wei, arXiv:cond-mat/0403409), while its gaps are usually too narrow, and its spin splittings have had only one test against measurement (Sakano et al., arXiv:1205.3005)."}, "notes": ["The bands, and so the gap, were made self-consistent with spin–orbit coupling, with no atom moved.", "The crystal has an inversion, which with time reversal keeps every level twofold, so no band's spins are split.", "The remaining notes are on the crystal's structure and ground state.", "The gap of a halide in r²SCAN is typically 25 to 35% too narrow, by our tests."], "values": {"r²SCAN_gap_without_the_coupling_eV": 4.4, "r²SCAN_gap_with_the_coupling_eV": 4.4, "valence_top_at": "M", "conduction_bottom_at": "Γ", "valence_spin_splitting_meV": 0, "valence_spin_splitting_coefficient_α_eV_Å": 0, "conduction_spin_splitting_meV": 0, "conduction_spin_splitting_coefficient_α_eV_Å": 0}, "structure": {"cell": {"a": 4.045, "c": 8.07}, "sites": [["Rb", "1a", 0, 0, 0], ["Na", "1b", 0, 0, 0.5], ["Zn", "2h", 0.5, 0.5, 0.2551], ["F", "1c", 0.5, 0.5, 0], ["F", "1d", 0.5, 0.5, 0.5], ["F", "4i", 0, 0.5, 0.2634]], "relaxed_in": "r²SCAN", "starting_structure": "a calculated one, made by putting other elements into a structure from the Materials Project or the Crystallography Open Database and relaxing it with the learned potential PET-OMat"}, "ground_state": {"method": "r²SCAN", "program": "dft", "energy_above_hull_meV_per_atom": 38, "magnetic_order": "none"}, "notes_on_the_results": {"notes": ["Without the coupling, the valence edge at M has three levels within 47 meV. With it, the second pair of levels there lies 43 meV lower than the first, and the third 47 meV lower. The closest fit to one threefold level has a split-off energy of 2.1 meV. That doesn't count as a value, since unrelated levels can fit so small an energy by chance.", "Without the coupling, the conduction edge isn't a threefold level that lies clear of the other bands, so it gets no split-off energy."]}, "run_times": {"this_property": ["r²SCAN+SOC single point with band energies (10 atoms, 64 k-points, with a search for the band edges over many further k-points): 8 s on 16 vCPUs (Intel Xeon)."]}}